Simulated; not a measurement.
{"formula": "BaLa2O4", "space_group": "Cmcm", "property": "orbital make-up of the electronic states", "method": {"name": "r²SCAN, with Löwdin's projections of the states", "program": "our DFT code", "known_error": "In our tests on 61 crystals, our DFT code and VASP agreed within 0.05 eV on a centre and 1 point on a share nine times in ten, but another choice of orbitals often changes a share by 10 to 60% of itself, and typically moves a centre by 0.1 eV, or by 0.3 for an early metal's d and 0.7 for a metal's p."}, "notes": ["Our DFT code projects the states on free atoms' orbitals, made orthogonal by Löwdin's method, and our own script averages over energy, so counts and shares are approximate.", "A shell's centre is the mean energy of the middle 80% of its filled states, over all its element's atoms, and its marks are the means around their 10% and 90% points. Its count includes its share of the bonds, so a formally empty shell has one too.", "What a shell has below the lowest energy that is counted, as in the 2s bands of N, O and F, is left out, so its count can be short.", "Energies are from the valence-band top, and states are counted down to −12 eV, or −17 for Ba 5p. A shell may have gaps between its marks, so its centre is a mean and needn't be a level. Weight in a distant band can pull a mark far out, and the centre too.", "The shares of the highest filled and the lowest empty state are means over any states that are degenerate with them. Those within 0.3 eV can differ, since a flatter band nearby can outweigh that state.", "The rest of the states lies in shells that aren't named, such as most elements' outer s, or in no orbital, as between the atoms. Most metals' empty p shells aren't projected on, so their neighbours' counts and shares take in part of that weight.", "The empty d shell of Ba is projected on for the shares, and not for the counts.", "The d shells of Ba and La are wide enough to take in part of the neighbours' states, so their weight in the filled states can be too high.", "The f shell of La is empty in the free atom, so its count is mixed in from other states, and its weight in the filled states depends much on the projection.", "r²SCAN puts the empty f levels of La too low, so their share of the lowest empty states can be too high.", "These states are calculated without spin–orbit coupling, which would split Ba 5p.", "The remaining notes are on the crystal's structure and ground state.", "The gap in r²SCAN is typically 20 to 30% too narrow, by our tests."], "caution": "The crystal's structure or ground state is in some doubt; see the notes after the results.", "structure": {"cell": {"a": 3.632, "b": 12.032, "c": 11.789}, "sites": [["Ba", "4c", 0, 0.1131, 0.25], ["La", "8f", 0, 0.3674, 0.0729], ["O", "4a", 0, 0, 0], ["O", "4c", 0, 0.4585, 0.25], ["O", "8f", 0, 0.2628, 0.6053]], "relaxed_in": "r²SCAN", "starting_structure": "a calculated one from the Alexandria database"}, "values": {"filled_shells": {"Ba 5p": {"electrons_per_atom": 5.9, "centre_eV": -10.71, "lower_mark_eV": -11.0, "upper_mark_eV": -9.9}, "La 5d": {"electrons_per_atom": 1.2, "centre_eV": -1.65, "lower_mark_eV": -2.2, "upper_mark_eV": -0.8}, "La 4f": {"electrons_per_atom": 0.2, "centre_eV": -0.81, "lower_mark_eV": -1.7, "upper_mark_eV": -0.3}, "O 2p": {"electrons_per_atom": 4.9, "centre_eV": -1.14, "lower_mark_eV": -2.0, "upper_mark_eV": -0.4}}, "shares_within_0.3_eV_of_the_valence_band_top_percent": {"O 2p": 86, "La 4f": 4, "La 5d": 2, "Ba 5d": 1, "the rest": 7}, "shares_within_0.3_eV_of_the_conduction_band_bottom_percent": {"La 5d": 66, "Ba 5d": 24, "O 2p": 4, "La 4f": 4, "the rest": 2}, "shares_of_the_highest_filled_state_percent": {"O 2p": 87, "La 4f": 3, "Ba 5d": 1, "La 5d": 1, "the rest": 9}, "shares_of_the_lowest_empty_state_percent": {"La 5d": 66, "Ba 5d": 26, "O 2p": 4, "La 4f": 2, "the rest": 2}}, "ground_state": {"method": "r²SCAN", "program": "our DFT code", "energy_above_hull_meV_per_atom": 40, "magnetic_order": "none"}, "notes_on_the_results": {"notes": ["The highest energy at which Ba 5p holds most of the states is −10.19 eV, and the next band begins 7.70 eV above that.", "The remaining notes are on the crystal's structure and ground state.", "The crystal lies 40 meV per atom above another structure of this formula, one from the Materials Project in space group Pnma."]}, "run_times": {"this_property": ["Our DFT code, r²SCAN single point with density of states, 2 runs (14 atoms, 147 k-points, 1,280-point k-mesh for the density of states): 33 s each on 16 vCPUs (AMD EPYC).", "Of these, the runs added for the analysis of the shells (methods run: r²SCAN) used 8.8 vCPU-minutes.", "Of these, the runs added for the analysis of the band edges (methods run: r²SCAN) used 8.8 vCPU-minutes.", "A calculation may also rest on runs that weren't added for it."]}}